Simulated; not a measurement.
{"what": "The passage of one Hf atom through monolayer 1H-WS₂ with two neighbouring S vacancies in the upper face.", "series": ["Metals through monolayer 1H-WS₂ with two neighbouring S vacancies in the upper face (the metal changes)", "Hf through openings in monolayer 1H-WS₂ (the opening changes)"], "method": "Plane-wave PAW DFT in our DFT code, with a smooth cutoff about 330 eV, Gaussian smearing of 0.01 eV, a dipole correction and a search for lower electronic states at each minimum and top. Structures, and every value that names no other method, are from r²SCAN+rVV10 on Γ alone, at its own lattice constant. The values of HSE06+rVV10, rev-vdW-DF2, RPBE are single points at those structures, and not their own minima or saddles. HSE06's rVV10 has our DFT code's own fitted damping. RPBE has no dispersion. Each value under energies includes the change that r²SCAN+rVV10 gave on a Γ-centred 3×3 k-mesh. The periodic cell is neutral, with one guest, and the sheet free-standing, with no substrate, metal film or field. Energies are static, with no zero-point or thermal terms, and with collinear spin and no spin–orbit coupling.", "search": "The learned potential PET-MAD-S 1.6 proposed the structures: it dropped the atom on up to ten spots of each face (or of one, where they're alike) and put it at 16 random places in the sheet, all within 2.3 Å of the defect's middle, and relaxed 14 ways through, of which 1 had its minima relaxed in DFT. The minima and tops given here were then relaxed in r²SCAN+rVV10, with every atom free and the cell fixed, the tops by a climbing elastic band. The atom was also dropped into the widest channel in r²SCAN+rVV10 itself. The path is the lowest over all those hops, which may be joined through copies by symmetry. Hops that looked far lower than the highest weren't climbed. No path was tried on which the atom stays behind in place of one of the sheet's, so a lower route may exist.", "lab_check": "The barriers are unchecked, as we found no measured one for a metal's passage through a known opening. Against related measurements, mostly on supported sheets or bulk crystals, r²SCAN+rVV10 missed two of our marks. Taking a top under the free atom's energy plus 0.3 eV as passable, it gave 4 of 5 reported outcomes (3 of them inferred with DFT's help), but not the only one that was blocked, Au at bilayer silica. For K on graphene it gave a binding 46% (0.46 eV) stronger, and a height just over 7% lower, than those on graphite, against marks of 25% and 7%. It met our marks on 6 bond lengths in graphene's holes (1.2% off on average; 4 are EXAFS fits of N-doped carbon powders) and on adatoms' sites and magnetism (5 of 6 right, but not Co's site).", "known_errors": "The search can miss a lower path or minimum. A second one, with other random starts and twice the effort, moved 5 of 58 random cases' barriers by over 0.1 eV: one down by 0.4 eV (53%), and four up by 8 to 14%. Another learned potential led DFT to a barrier over 0.1 eV lower in 2 of 27 (by 4 to 5%), and to such a deeper minimum in 1 of 28 (by 7% of its binding). Cells about twice as large moved 10 barriers by 0.05 eV on average (1.5% of their mean, but 45% of the smallest), and their binding energies by up to 7%, though the cases that depend most on the k-mesh weren't among them. In 4 cases VASP, on the same structures, differed by up to 0.02 eV in the barrier (at most 8%) and up to 0.13 eV in the binding energy (29% of that one).", "definitions": "A minimum counts if the guest has pulled none of the sheet's atoms from its place and lies within 3.1 Å of the defect's axis, or else only where no other was found. A landing is the lowest such one that an atom dropped from that side relaxed into, which can lie within the sheet, or at which the proposed paths stopped at over 2.1 Å from the middle on that side, if the way from there has the same top. A barrier is the path's top over that landing, so it leaves out the energy to get away again afterwards. The binding energy is the free atom's and the empty sheet's, less that of the deepest minimum that counts, which needn't lie on the path. A height is over the sheet's middle plane, as that lies about the atom. The solid metal is hcp Hf.", "empty_sheet": {"cell": "W27S52", "unstrained_lattice_constant_A": 3.17, "faces_are_alike": false, "widest_straight_channel_radius_to_the_nuclei_A": 1.66, "cell_moment_muB": {"r²SCAN+rVV10": 0.0, "HSE06+rVV10": 0.0, "rev-vdW-DF2": 0.0, "RPBE": 0.0}, "highest_filled_and_lowest_empty_level_from_the_upper_vacuum_eV": {"r²SCAN+rVV10": [-5.89, -4.6], "HSE06+rVV10": [-6.15, -4.44]}, "about": "This is the lowest form that was found from starts near the plain cut. One whose atoms have hopped to other sites could be lower.", "largest_move_as_the_opening_relaxed_A": 0.27}, "free_atom_moment_muB": {"r²SCAN+rVV10": 2.0, "HSE06+rVV10": 2.0, "rev-vdW-DF2": 2.0, "RPBE": 2.0}, "outcome": "On the way from below the atom meets a trap, out of which it has to climb about 3.1 eV in r²SCAN+rVV10, more than the barrier from that side.", "energies": {"barrier_from_above_eV": {"r²SCAN+rVV10": 4.6, "HSE06+rVV10": 4.69, "rev-vdW-DF2": 4.53, "RPBE": 4.82}, "barrier_from_below_eV": {"r²SCAN+rVV10": 0.95, "HSE06+rVV10": 0.81, "rev-vdW-DF2": 0.95, "RPBE": 1.34}, "binding_energy_eV": {"r²SCAN+rVV10": 6.57, "HSE06+rVV10": 6.73, "rev-vdW-DF2": 6.33, "RPBE": 5.46}, "top_over_the_free_atom_eV": {"r²SCAN+rVV10": -1.98, "HSE06+rVV10": -2.04, "rev-vdW-DF2": -1.8, "RPBE": -0.64}, "deepest_minimum_over_the_solid_metal_eV": {"r²SCAN+rVV10": 0.11}, "top_over_the_solid_metal_eV": {"r²SCAN+rVV10": 4.71}, "deepest_minimum_over_an_adatom_on_the_perfect_sheet_eV": {"r²SCAN+rVV10": -4.4, "HSE06+rVV10": -4.74, "rev-vdW-DF2": -4.31, "RPBE": -4.13}, "top_over_an_adatom_on_the_perfect_sheet_eV": {"r²SCAN+rVV10": 0.19, "HSE06+rVV10": -0.05, "rev-vdW-DF2": 0.22, "RPBE": 0.69}}, "agreement": {"barrier_from_above": "The 4 functionals span 0.29 eV (6% of r²SCAN+rVV10's value), and agree on the sign.", "binding_energy": "The 4 functionals span 1.27 eV (19% of r²SCAN+rVV10's value), and agree on the sign.", "top_over_the_free_atom": "The 4 functionals span 1.40 eV (71% of r²SCAN+rVV10's value), and agree on the sign."}, "rates": {"about": "log₁₀ of the passages a second of an atom at the upper landing, by Arrhenius's law with an assumed, and not calculated, attempt frequency of 10¹³ per second. It leaves out getting away on the far side, and the atom's leaving by easier ways.", "at_100_C": {"r²SCAN+rVV10": -49.1, "HSE06+rVV10": -50.3, "rev-vdW-DF2": -48.2, "RPBE": -52.1, "spread_in_decades": 3.9}, "at_400_C": {"r²SCAN+rVV10": -21.4, "HSE06+rVV10": -22.1, "rev-vdW-DF2": -20.9, "RPBE": -23.1, "spread_in_decades": 2.2}}, "landing_from_above": {"height_A": 1.99, "nearest_neighbours_A": {"W": [2.68, 2.72, 2.73], "S": [2.76, 2.91, 2.99]}, "guest_hirshfeld_moment_muB": 0.0, "guest_bader_charge_e": 1.32, "largest_move_of_a_sheet_atom_A": 0.15, "cell_moment_muB": {"r²SCAN+rVV10": 0.0, "HSE06+rVV10": 0.0, "rev-vdW-DF2": 0.0, "RPBE": 0.0}, "highest_filled_and_lowest_empty_level_from_the_upper_vacuum_eV": {"r²SCAN+rVV10": [-5.33, -4.21], "HSE06+rVV10": [-5.61, -4.02]}}, "landing_from_below": {"height_A": -2.92, "nearest_neighbours_A": {"S": [2.36, 2.37, 2.39], "W": [3.29, 3.32, 3.47]}, "guest_hirshfeld_moment_muB": 1.3, "guest_bader_charge_e": 1.34, "largest_move_of_a_sheet_atom_A": 0.26, "cell_moment_muB": {"r²SCAN+rVV10": 2.0, "HSE06+rVV10": 2.0, "rev-vdW-DF2": 2.0, "RPBE": 2.0}, "highest_filled_and_lowest_empty_level_from_the_upper_vacuum_eV": {"r²SCAN+rVV10": [-4.86, -4.5], "HSE06+rVV10": [-5.02, -4.33]}}, "top_of_the_path": {"height_A": 0.42, "nearest_neighbours_A": {"S": [2.46, 2.64, 2.68, 2.81], "W": [2.52, 2.55, 2.84, 2.94]}, "guest_hirshfeld_moment_muB": 0.0, "guest_bader_charge_e": 1.35, "sheet_bonds_opened": ["S–W from 2.37 to 4.19 Å", "S–W from 2.38 to 3.01 Å"], "sheet_bonds_made": ["S–W from 3.99 to 2.57 Å"], "largest_move_of_a_sheet_atom_A": 1.76, "cell_moment_muB": {"r²SCAN+rVV10": 0.0, "HSE06+rVV10": 0.0, "rev-vdW-DF2": 0.0, "RPBE": 0.0}, "highest_filled_and_lowest_empty_level_from_the_upper_vacuum_eV": {"r²SCAN+rVV10": [-5.32, -4.85], "HSE06+rVV10": [-5.55, -4.74]}, "energy_of_bending_the_sheet_alone_eV": 6.36}, "path": {"about": "From above to below, in r²SCAN+rVV10, without the finer mesh. Energies count from the landing from above, and the images' include the smearing's entropy.", "steps": [{"minimum_eV": 0.0, "height_A": 1.99, "nearest_neighbours_A": {"W": [2.68, 2.72, 2.73], "S": [2.76, 2.91, 2.99]}}, {"hop": "climbed", "top_eV": 4.59, "images_height_A": [1.99, 1.82, 1.4, 1.09, 0.73, 0.42, -0.28, -0.2, -0.37], "images_eV": [0.0, 0.61, 2.89, 4.03, 4.05, 4.59, 2.95, 1.8, 1.5], "images_cell_moment_muB": [0, 0, 0, 0, 0, 0, 0, 0, 0]}, {"minimum_eV": 1.5, "height_A": -0.37, "nearest_neighbours_A": {"S": [2.44, 2.44, 2.48, 2.62], "W": [2.61, 3.06, 3.11, 3.11, 3.15, 3.28, 3.33]}}, {"hop": "climbed", "top_eV": 2.92, "images_height_A": [-0.37, -0.45, -0.54, -0.8, -0.84, -0.98, -1.16, -1.36, -1.7], "images_eV": [1.5, 1.53, 1.66, 2.12, 2.62, 2.72, 2.85, 2.92, 2.85], "images_cell_moment_muB": [0, 0, 0, 0, 0, 0, 0, 0, 0]}, {"minimum_eV": 2.85, "height_A": -1.7, "nearest_neighbours_A": {"S": [2.33, 2.35, 2.45], "W": [2.55, 3.15, 3.25, 3.42]}}, {"hop": "climbed", "top_eV": 3.96, "images_height_A": [-1.7, -1.92, -1.83, -2.09, -2.28, -2.24], "images_eV": [2.85, 3.42, 3.96, 3.81, 3.78, 3.64], "images_cell_moment_muB": [0.0, 0.0, 0.0, 0.0, 0.0, 2.0]}, {"minimum_eV": 3.64, "height_A": -2.24, "nearest_neighbours_A": {"S": [2.3, 2.36, 2.46, 2.99], "W": [2.67, 2.97, 3.21]}}, {"hop": "climbed", "top_eV": 3.96, "images_height_A": [-2.24, -2.13, -2.37, -2.44, -2.92], "images_eV": [3.64, 3.96, 2.21, 3.84, 3.65], "images_cell_moment_muB": [2.0, 0.0, 0.0, 0.0, 2.0], "its_dips_relaxed": [{"minimum_eV": 2.1, "height_A": -2.43, "nearest_neighbours_A": {"S": [2.22, 2.56, 2.65], "W": [2.77, 2.91, 3.39]}}]}, {"minimum_eV": 3.65, "height_A": -2.92, "nearest_neighbours_A": {"S": [2.36, 2.37, 2.39], "W": [3.29, 3.32, 3.47]}}], "crosses_this_far_from_the_axis_A": 0.9}, "structures": {"about": "Cartesian positions in Å, from r²SCAN+rVV10, of the guest and of 24 of the sheet's atoms about its way.", "cell": [[14.265, 8.236, 0.0], [-14.265, 8.236, 0.0], [0.0, 0.0, 17.0]], "empty": ["W 2.26 -0.50 -0.12", "S 3.82 -1.36 1.51", "S 3.96 -1.36 -1.60", "S -3.84 1.38 1.53", "S -3.96 1.39 -1.59", "W -0.72 -0.42 -0.20", "S 0.77 -1.39 -1.75", "W -2.30 2.25 -0.09", "S -0.82 1.36 -1.75", "S -2.33 4.03 1.52", "S -2.40 4.11 -1.60", "W 0.70 2.21 -0.12", "S 2.15 1.24 1.50", "S 2.37 1.37 -1.62", "W -0.79 5.00 -0.03", "S 0.73 3.99 1.51", "S 0.80 4.10 -1.60", "W -2.32 -3.15 -0.02", "S -0.73 -4.01 1.53", "S -0.77 -4.12 -1.59", "W 0.80 -3.12 -0.10", "W -3.89 -0.43 -0.02", "S -2.17 -1.25 1.49", "S -2.35 -1.36 -1.65"], "landing_from_above": ["Hf -0.82 1.18 1.76", "W 2.28 -0.51 -0.16", "S 3.82 -1.37 1.50", "S 3.99 -1.37 -1.60", "S -3.79 1.37 1.54", "S -4.01 1.34 -1.61", "W -0.71 -0.50 -0.32", "S 0.87 -1.42 -1.84", "W -2.35 2.30 -0.18", "S -0.80 1.37 -1.81", "S -2.33 4.05 1.49", "S -2.39 4.21 -1.66", "W 0.76 2.22 -0.21", "S 2.08 1.20 1.53", "S 2.44 1.33 -1.65", "W -0.81 5.04 -0.06", "S 0.70 3.98 1.48", "S 0.80 4.17 -1.64", "W -2.32 -3.15 -0.02", "S -0.71 -4.00 1.51", "S -0.79 -4.13 -1.61", "W 0.80 -3.12 -0.14", "W -3.90 -0.46 -0.02", "S -2.13 -1.23 1.51", "S -2.44 -1.39 -1.69"], "landing_from_below": ["Hf 0.84 0.50 -3.09", "W 2.30 -0.36 -0.24", "S 3.78 -1.31 1.44", "S 4.00 -1.37 -1.64", "S -3.85 1.36 1.55", "S -4.02 1.39 -1.58", "W -0.83 -0.47 -0.21", "S 0.74 -1.46 -1.76", "W -2.36 2.22 -0.11", "S -0.91 1.38 -1.77", "S -2.33 4.00 1.51", "S -2.42 4.13 -1.59", "W 0.84 2.16 -0.25", "S 2.23 1.29 1.46", "S 2.57 1.48 -1.75", "W -0.80 4.98 -0.04", "S 0.75 3.92 1.44", "S 0.81 4.14 -1.65", "W -2.35 -3.17 -0.01", "S -0.74 -4.01 1.55", "S -0.80 -4.16 -1.58", "W 0.75 -3.15 -0.11", "W -3.92 -0.45 -0.01", "S -2.19 -1.26 1.51", "S -2.41 -1.39 -1.67"], "top_of_the_path": ["Hf -1.29 0.56 0.51", "W 2.28 -0.48 0.04", "S 3.85 -1.43 1.57", "S 3.89 -1.35 -1.55", "S -3.75 1.47 1.51", "S -4.02 1.34 -1.62", "W -0.09 -1.67 0.86", "S 0.69 -1.47 -1.37", "W -2.48 2.63 -0.28", "S -0.86 1.56 -1.69", "S -2.38 4.25 1.44", "S -2.44 4.40 -1.81", "W 0.75 2.42 -0.14", "S 2.17 1.39 1.55", "S 2.33 1.35 -1.57", "W -0.82 5.12 -0.13", "S 0.69 4.14 1.48", "S 0.81 4.22 -1.68", "W -2.39 -3.25 0.11", "S -0.65 -4.07 1.61", "S -0.89 -4.18 -1.64", "W 0.95 -3.54 -0.27", "W -4.01 -0.46 0.09", "S -2.40 -1.44 1.84", "S -2.24 -1.28 -1.20"]}, "run_times": ["relaxation with r²SCAN+rVV10 in our DFT code (3 atoms): 5 s on 8 vCPUs (AMD EPYC).", "starting structures, relaxed by the learned potential PET-MAD-S 1.6 (79 atoms): 59 s on 4 vCPUs (AMD EPYC).", "r²SCAN+rVV10 relaxations in our DFT code, with searches for lower electronic states, 29 runs (79 to 80 atoms): 67 to 1,627 s each on 16 vCPUs (AMD EPYC, Intel Xeon).", "a search for resting places and paths, by the learned potential PET-MAD-S 1.6 (80 atoms): 1,482 s on 8 vCPUs (Intel Xeon).", "r²SCAN+rVV10 climbing elastic band in our DFT code, with a search for lower electronic states at its top, 4 runs (80 atoms): 305 to 1,637 s each on 16 vCPUs (AMD EPYC, Intel Xeon).", "single points in our DFT code, with searches for lower electronic states, by r²SCAN+rVV10, rev-vdW-DF2, RPBE, 5 runs (1 to 80 atoms): 61 to 2,663 s each on 16 vCPUs (AMD EPYC, Intel Xeon).", "HSE06+rVV10 single point in our DFT code, started from r²SCAN+rVV10's, with searches for lower electronic states, 3 runs (80 atoms): 28 to 46 s each on one H100.", "single points in our DFT code, with searches for lower electronic states, by r²SCAN+rVV10 (79 atoms): 219 s on 16 vCPUs (AMD EPYC).", "HSE06+rVV10 single point in our DFT code, started from r²SCAN+rVV10's, with searches for lower electronic states, 2 runs (1 to 79 atoms): 17 to 23 s each on one H200.", "r²SCAN+rVV10 relaxation of the solid metal in our DFT code (2 atoms): 21 s on 8 vCPUs (AMD EPYC)."]}